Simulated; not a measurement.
{"formula": "TbCrO4", "space_group": "I4_1/a", "property": "band gap", "method": {"name": "HSE06, without phonons or spin–orbit coupling", "program": "our DFT code", "known_error": "In our tests on 44 magnetic insulators of 3d metals, HSE06 missed the measured gap, mostly an edge of absorption, by 0.7 eV on average, and was usually too wide."}, "notes": ["HSE06's band edges were sought on its k-mesh, at points where the ground state's bands lie at or near their edges, and where its own levels pointed to a narrower gap. So a place that symmetry doesn't fix is usually taken from those bands, and is only rough.", "Real 4f levels can lie within the gap, and absorb light below it.", "HSE06 can hold up moments and open a false gap in a compound that is really a metal, as many with one d electron or a mixed valence are.", "Coordinates of k are in the reciprocal axes of the conventional cell.", "The remaining notes are on the crystal's structure and ground state.", "A real form can lie above another if it is made at high pressure or temperature. DFT can also misrank two forms, as r²SCAN puts rutile above anatase, and hcp Co above bcc.", "Tb is calculated as trivalent, with its 4f electrons held in the core, so their moment and levels are left out. Its PAW file is pslibrary's, regenerated with an added f projector that was set by agreement with VASP.", "r²SCAN+U can choose the wrong magnetic order, or give one to a crystal that really has none."], "caution": "The crystal's structure or ground state is in some doubt; see the notes after the results.", "structure": {"origin_choice": 2, "cell": {"a": 5.014, "c": 11.286}, "sites": [["Tb", "4a", 0, 0.25, 0.125], ["Cr", "4b", 0, 0.25, 0.625], ["O", "16f", 0.1412, 0.0065, 0.2977]], "relaxed_in": "r²SCAN+U (U = 1 eV on Cr)", "starting_structure": "a calculated one from the Materials Project"}, "values": {"band_gap_eV": 2.15, "gap_type": "indirect", "valence_top_at": "near k = (0.07, 0.48, 0)", "conduction_bottom_at": "zone-boundary point k = (0, 0, 1)", "least_direct_gap_eV": 2.6, "least_direct_gap_at": "zone-boundary point k = (0, 0, 1)", "sizes_of_the_largest_moments_within_atomic_spheres_μB": {"Cr": 0.8}}, "measured": ["Measured: ordered moment 1.089 μB (for Cr, 2 K, neutron powder diffraction)."], "ground_state": {"method": "r²SCAN+U", "program": "our DFT code", "energy_above_hull_meV_per_atom": 10, "band_gap_eV": 0.47, "magnetic_order_without_4f_moments": "antiferromagnetic", "kind_of_order_is_decided_in_this_method": false}, "repeats": [{"of": "a hybrid functional", "report": ["VASP repeated HSE06 on the ground state's structure, at the same band edges, and found a gap of 2.17 eV. It ran on a coarse k-mesh. Its gap is corrected by the change in our DFT code's from that mesh to a finer one, which is under 0.01 eV and is included in that figure.", "Moments in HSE06: Cr 0.80 (0.80 before) μB, with a net moment of 0.00 μB per formula unit.", "VASP holds the 4f electrons of Tb in the core too. The f projector that our DFT code uses there was set by agreement with VASP, so this repeat isn't wholly independent."], "run_times": {"this_calculation": ["Our DFT code, HSE06 single point with band energies (12 atoms, 16 k-points, bands at 2 k-points, spin-polarised): 38 s on 16 vCPUs (AMD EPYC)."]}}], "notes_on_the_results": {"notes": ["The remaining notes are on the crystal's structure and ground state.", "The crystal lies 10 meV per atom above another structure of this formula, a measured one (COD 1008092) in space group I4_1/amd.", "Tb's filled 4f level can really lie above the anions' bands, and narrow the gap greatly. Tb₂O₃'s measured optical gap is 3.8 eV (quoted by Gillen et al., arXiv:1208.0503), while in our test HSE06 gave 5.1 with Tb's 4f shell frozen.", "The magnetic order is undecided, since the lowest states are too close to rank with confidence.", "The gap depends on the order: in r²SCAN+U and on the same k-points, another state, with a net moment of 1.0 μB per formula unit, has a gap that is 0.23 eV narrower."]}, "run_times": {"this_property": ["Our DFT code, HSE06 single point with band energies (12 atoms, 4×4×4 k-mesh, bands at 1 k-point, spin-polarised): 72 s on 16 vCPUs (AMD EPYC)."]}}